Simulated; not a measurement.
{"formula": "Li3Ca2TaO6", "space_group": "C2/m", "property": "relaxed structure and formation energy", "method": {"name": "r²SCAN", "program": "dft", "known_error": "On oxides and halides in our tests, it missed measured formation enthalpies by 0.07 eV per atom and volumes by 1% on average. Its competing phases and elements may have used any of our builds. Put on one zero, their energies agreed within 0.13 meV per atom in nine of ten, but about one magnetic run in fifty ended in another state."}, "notes": ["A learned potential took the relaxation's first steps, and DFT finished it. No distortion of lower symmetry was looked for, except any that an order of spins or orbitals brings, so the crystal may be unstable against one.", "The values with spin–orbit coupling rest on a further run, with no atom moved. All the others leave it out.", "The hull is built from a list of measured and predicted phases of these elements, in the same method. Most of those were relaxed by a learned potential and then loosely by DFT, which in a few left the potential's cell as it was.", "In our tests the cohesive energies of 22 transition metals missed by 0.4 eV per atom on average, and a compound carries its elements' errors in proportion.", "A label such as Li1 counts that element's sites, in the structure's order.", "The formation energy is relative to bcc Li, fcc Ca, bcc Ta and O₂ molecules.", "Our list of phases has no other structure of this formula, so none was compared.", "In a wide-gap oxide of Ti, V, Nb, Ta, Mo or W, the gap in r²SCAN is typically 0 to 15% below the measured edge of absorption, by our tests."], "values": {"formation_energy_eV_per_atom": -2.84, "energy_above_hull_meV_per_atom": 40, "cohesive_energy_eV_per_atom": 5.67, "band_gap_eV": 4.97, "gap_is_direct": false, "least_direct_gap_eV": 5.13, "density_g_per_cm3": 4.57, "volume_Å3_per_atom": 11.43, "magnetic_order": "none", "formation_energy_with_spin_orbit_eV_per_atom": -2.839, "band_gap_with_spin_orbit_eV": 4.92, "least_direct_gap_with_spin_orbit_eV": 5.1, "dimensions_of_bonding": 3, "is_polar": false, "nearest_neighbours_Å": {"Ta–O": 2.0, "Li–O": 2.02, "Ca–O": 2.31}, "neighbours": {"Li1": "6 O (4 at 2.25 and 2 at 2.36 Å) [LiO₆ octahedron, angles 78 to 102°]", "Li2": "4 O (2 at 2.02 and 2 at 2.09 Å) [LiO₄, with angles of 87, 98, 101 and 173°]", "Ca": "6 O (2 at 2.31, 2 at 2.34 and 2 at 2.35 Å) [CaO₆ octahedron, angles 74 to 100°]", "Ta": "6 O (4 at 2.00 and 2 at 2.01 Å) [TaO₆ octahedron]", "O1": "1 Ta at 2.01 Å, 3 Li (2 at 2.02 and 1 at 2.36 Å) and 2 Ca at 2.34 Å", "O2": "1 Ta at 2.00 Å, 2 Li at 2.09 and 2.25 Å and 2 Ca at 2.31 and 2.35 Å"}, "shortest_distances_of_other_pairs_Å": {"Li–Li": 2.58, "Li–Ta": 2.9, "Li–Ca": 3.11, "Ca–Ca": 3.21, "Ca–Ta": 3.26}, "lowest_mixture_of_other_formulas": [{"formula": "Li8Ta2O9", "space_group": "P-1", "share_of_atoms": 0.594, "formation_energy_eV_per_atom": -2.616, "structure_is_by_analogy": true}, {"formula": "CaO", "space_group": "Fm-3m", "share_of_atoms": 0.25, "formation_energy_eV_per_atom": -3.219, "structure_is_from": "the Materials Project"}, {"formula": "Ca4Ta2O9", "space_group": "P2_1/c", "share_of_atoms": 0.156, "formation_energy_eV_per_atom": -3.342, "structure_is_from": "the Materials Project"}], "energy_above_that_mixture_meV_per_atom": 40}, "structure": {"cell": {"a": 5.557, "b": 10.012, "c": 5.202, "beta": 108.53}, "sites": [["Li", "2a", 0, 0, 0], ["Li", "4g", 0, 0.371, 0], ["Ca", "4h", 0, 0.17, 0.5], ["Ta", "2d", 0, 0.5, 0.5], ["O", "4i", 0.2717, 0, 0.7317], ["O", "8j", 0.2131, 0.3576, 0.7344]], "relaxed_in": "r²SCAN", "before_relaxation": {"source": "a calculated one from the Alexandria database", "space_group": "C2/m", "cell": {"a": 5.605, "b": 10.106, "c": 5.262, "beta": 108.15}, "sites": [["Li", "2a", 0, 0, 0], ["Li", "4g", 0, 0.3705, 0], ["Ca", "4h", 0, 0.1699, 0.5], ["Ta", "2d", 0, 0.5, 0.5], ["O", "4i", 0.2699, 0, 0.7309], ["O", "8j", 0.2121, 0.3576, 0.7331]]}}, "notes_on_the_results": {"notes": ["Through its 6 O, Li1 shares edges with 4 Li, 4 Ca and 2 Ta, and corners with 4 Ca and 2 Ta. Through its 4 O, Li2 shares edges with 3 Li and 2 Ta, and corners with 8 Ca. Through its 6 O, Ca shares edges with 2 Li, 3 Ca and 3 Ta, and corners with 10 Li. Through its 6 O, Ta shares edges with 6 Li and 6 Ca, and corners with 2 Li.", "No moments survive from a start with parallel spins.", "The band gap is indirect, from Γ to the zone-boundary point k = (0, 1, 0). The least direct gap lies at a point near k = (0, 0.88, 0). Here k is in the reciprocal axes of the conventional cell."]}, "run_times": {"relaxation_and_ground_state": ["The learned potential PET-MAD, first guess at the structure, which DFT may not use (12 atoms): 11 s on 4 vCPUs (AMD EPYC).", "r²SCAN single point, 3 runs (12 atoms): from 3 s (40 k-points) to 14 s (288 k-points) on 4 vCPUs, summing to 25 s.", "r²SCAN relaxation (12 atoms, 80 k-points, 6 steps): 8 s on 4 vCPUs (AMD EPYC).", "r²SCAN single point with band energies (12 atoms, 80 k-points, bands at 124 k-points): 9 s on 16 vCPUs (Intel Xeon).", "r²SCAN single point with band energies, 2 runs (12 atoms, 80 k-points): 4 s (bands at 8 k-points) and 6 s (bands at 18 k-points) on 4 vCPUs.", "r²SCAN+SOC single point with band energies (12 atoms, 40 k-points, bands at 12 k-points): 4 s on 16 vCPUs (Intel Xeon).", "Together these used 7.1 vCPU-minutes."]}}